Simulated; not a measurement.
{"formula": "Y3CrO6", "space_group": "R-3", "property": "band gap", "method": {"name": "HSE06, without phonons or spin–orbit coupling", "program": "dft", "known_error": "In our tests on 44 magnetic insulators of 3d metals, HSE06 missed the measured gap, mostly an edge of absorption, by 0.7 eV on average, and was usually too wide."}, "notes": ["Excitations within a partly filled d shell can absorb light far below this gap.", "Coordinates of k are in the reciprocal axes of the conventional cell.", "The remaining notes are on the crystal's structure and ground state.", "r²SCAN+U can choose the wrong magnetic order, or give one to a crystal that really has none."], "caution": "The crystal's structure or ground state is in some doubt; see the notes after the results.", "structure": {"cell": {"a": 9.345, "c": 10.662}, "sites": [["Y", "18f", 0.0426, 0.2676, 0.2017], ["Cr", "3a", 0, 0, 0], ["Cr", "3b", 0, 0, 0.5], ["O", "18f", 0.0279, 0.1841, 0.8868], ["O", "18f", 0.0284, 0.2021, 0.4031]], "relaxed_in": "r²SCAN+U (U = 1 eV on Cr)", "starting_structure": "a calculated one from the Alexandria database"}, "values": {"band_gap_eV": 4.85, "gap_type": "direct", "valence_top_at": "zone-boundary point k = (0.5, 0.5, 0)", "conduction_bottom_at": "zone-boundary point k = (0.5, 0.5, 0)", "least_direct_gap_eV": 4.85, "sizes_of_the_largest_moments_within_atomic_spheres_μB": {"Cr": 2.54}}, "ground_state": {"method": "r²SCAN+U", "program": "dft", "energy_above_hull_meV_per_atom": 30, "band_gap_eV": 3.35, "magnetic_order": "ferromagnetic", "kind_of_order_is_decided_in_this_method": false}, "notes_on_the_results": {"notes": ["Both edges belong to the majority spin.", "The remaining notes are on the crystal's structure and ground state.", "The magnetic order is undecided, since the lowest states are too close to rank with confidence."]}, "run_times": {"this_property": ["HSE06 single point with band energies (20 atoms, 3×3×3 k-mesh, bands at 3 k-points, spin-polarised): 61 s on 16 vCPUs (AMD EPYC)."]}}